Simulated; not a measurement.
{"reaction": "Ge(NMe2)4 + HF → GeF(NMe2)3 + HNMe2", "what": "Exchange of NMe2 in tetrakis(dimethylamino)germane with HF, in the gas", "ligands": {"NMe2": "dimethylamido"}, "about": "Each species is calculated as one uncharged molecule in vacuum, in its lowest form found, whatever its form in a real solid, liquid or vapour. Molecules are chosen to fill series, and some have never been made.", "series": ["Exchange of NMe2 in M(NMe2)4 with HF, in the gas", "Exchange of X in GeX4 with HF, in the gas", "Exchange of NMe2 in Ge(NMe2)4 with a co-reactant, in the gas"], "method": {"program": "The DFT code, in Gaussian basis sets, with all electrons and scalar relativity (X2C).", "structures": "Shapes, conformers and spins were searched with the learned potential OrbMol-v2. The lowest few of each spin were then relaxed in PBE0-D3(BJ), which also gave the harmonic vibrations. That used x2c-TZVPPall on C and H, and the energies' basis on other atoms.", "energies": "Single points on those structures, each with a search for lower electronic states, in x2c-TZVPPall (quadruple zeta from K on) with added diffuse functions, and with no counterpoise correction. Open shells are unrestricted, and so is a singlet where that lowers it. Each species has the spin that is lowest in ωB97M-V, which is the main method. ωB97M(2) is a double hybrid.", "CCSD(T)": "On restricted Hartree–Fock orbitals, in x2c-TZVPPall, plus MP2's change on going to x2c-QZVPPall with added diffuse functions. Hf to Hg instead have cc-pwCVTZ-PP and cc-pwCVQZ-PP, with core potentials. The valence is correlated, with any shells just under it, and the rest is frozen. It isn't extrapolated to a complete basis.", "thermal_terms": "An ideal gas at 1 bar, of rigid rotors with PBE0-D3(BJ)'s unscaled harmonic vibrations. The entropy of modes under about 100 cm⁻¹ is damped by Grimme's formula. Only one conformer counts, so entropies and free energies of floppy molecules are rough. All the methods share these terms, and the spin–orbit shift.", "charges_and_bond_orders": "Intrinsic charges and spin populations come from the DFT code's own form of intrinsic atomic orbitals, and bond orders are Wiberg–Mayer indices in similar orbitals.", "spin_orbit_coupling": "Only degenerate radicals' first-order lowering is counted, from their PBE0 orbitals, or for a free atom from the DFT code's built-in PBE atom."}, "check_against_measurements": "This reaction counts as unchecked, as the check had too few cases like it. On 30 measured exchange enthalpies (nearly all the mean, per ligand, of replacing all of a centre's halides, methyls or hydrides with HF or water), ωB97M-V is off by a mean of 5 kJ/mol (11%), and passes the marks that were set beforehand.", "check_of_the_search": "Of 139 random reactions that were searched again, with 2.5 times the effort and other random starts, 0 of 263 species and 2 of 32 saddles came out over 4 kJ/mol lower. The largest fall in a barrier was 41 kJ/mol (13%). The reaction enthalpies moved by a mean of 0.1 kJ/mol (0.04%). That leaves out 1 whose repeat hadn't ended.", "products_less_reactants": {"enthalpy_at_298_K_kJ_per_mol": {"ωB97M-V": -59.2, "PBE0-D3(BJ)": -58.0, "r²SCAN-D4": -67.0, "ωB97M(2)": -58.2, "CCSD(T)": -51.2}, "agreement": "The 5 values agree on its sign. They span 16 kJ/mol, or 27% of ωB97M-V's.", "its_parts_kJ_per_mol": {"ωB97M-V electronic energy": -64.1, "spin–orbit shift": 0.0, "PBE0-D3(BJ) zero-point energy": 8.4, "heating to 298 K": -3.5}, "PBE0-D3(BJ)_entropy_at_298_K_J_per_mol_K": 51, "ωB97M-V_Gibbs_energy_at_1_bar_kJ_per_mol": {"298 K": -75, "500 K": -85, "700 K": -95}, "D3(BJ)_dispersion's_part_of_PBE0's_value_kJ_per_mol": 20.2}, "barrier": {"path": "One step, in the reactant's spin, in which one molecule of the co-reactant binds to the centre, and passes a hydrogen to the leaving ligand's donor atom. No other mechanism was searched, and one may be faster. Any complex of the two reactants isn't calculated here. Where a Lewis acid meets a base such as NH3 or H2O, the barrier from their complex can be higher by 100 kJ/mol or more.", "search": "It's the lowest found in 40 tries with the learned potential OrbMol-v2, refined in PBE0-D3(BJ). Only the potential's own saddle, which lies close by, was followed downhill to both sides.", "check_against_measurements": "This kind of step is unchecked, as the check had no such case. A check on 9 measured activation energies (of β-hydride elimination from alkyls of B, Al and Ga, and of the decay of SiH4, Si2H6 and GeH4) missed its marks, as only 5 gave a saddle in PBE0. With ωB97M-V added for such saddles, 9 of the same cases give one, and ωB97M-V is off by a mean of 10 kJ/mol (6.3%), and most on Si2H6, whose saddle lies under its products. Its changes between like molecules are 83% off, and too few are clear for a verdict.", "notes": ["The saddle lies below the separate reactants, which first bind to each other."], "from_the_separate_reactants_to_the_saddle_without_tunnelling": {"enthalpy_at_298_K_kJ_per_mol": {"ωB97M-V": -3.7, "PBE0-D3(BJ)": -2.8, "r²SCAN-D4": -14.4, "ωB97M(2)": -1.4, "CCSD(T)": 6.6}, "agreement": "The 5 values disagree on its sign. They span 21 kJ/mol.", "its_parts_kJ_per_mol": {"ωB97M-V electronic energy": -10.4, "spin–orbit shift": 0.0, "PBE0-D3(BJ) zero-point energy": 13.3, "heating to 298 K": -6.5}, "PBE0-D3(BJ)_entropy_at_298_K_J_per_mol_K": -143, "ωB97M-V_Gibbs_energy_at_1_bar_kJ_per_mol": {"298 K": 39, "500 K": 68, "700 K": 98}, "D3(BJ)_dispersion's_part_of_PBE0's_value_kJ_per_mol": -9.1}, "saddle_in_PBE0-D3(BJ)": {"imaginary_wavenumber_cm⁻¹": 159, "breaking": [{"bond": "F–H", "length_Å": 1.416, "order": 0.18}, {"bond": "Ge–N", "length_Å": 2.021, "order": 0.53}], "forming": [{"bond": "N–H", "length_Å": 1.079, "order": 0.65}, {"bond": "Ge–F", "length_Å": 2.341, "order": 0.17}], "moving_hydrogen's_intrinsic_charge_e": 0.36, "centre's_intrinsic_charge_e": 1.33, "atoms_Å": "Ge 0.000 0.000 0.000; C 1.297 2.397 0.645; N 0.682 1.201 1.168; C 1.054 0.939 2.539; H 2.393 2.350 0.702; H 0.977 3.277 1.218; H 1.023 2.557 -0.396; H 0.605 0.009 2.878; H 0.719 1.763 3.183; H 2.145 0.867 2.651; C 0.479 -2.280 -1.577; N 1.034 -1.360 -0.617; C 1.954 -1.993 0.300; H -0.181 -1.758 -2.271; H -0.082 -3.103 -1.108; H 1.286 -2.734 -2.165; H 2.799 -2.399 -0.269; H 2.345 -1.264 1.010; H 1.489 -2.798 0.878; C -1.259 1.964 -1.702; N -0.326 0.879 -1.591; C 0.677 0.934 -2.625; H -1.816 1.910 -2.648; H -1.985 1.955 -0.892; H -0.768 2.950 -1.680; H 0.221 0.810 -3.617; H 1.415 0.147 -2.484; H 1.210 1.900 -2.636; C -2.608 0.648 1.297; N -1.929 -0.361 0.484; C -2.773 -0.931 -0.558; H -1.893 1.096 1.983; H -3.411 0.176 1.870; H -3.042 1.431 0.675; H -2.267 -1.779 -1.016; H -2.981 -0.193 -1.333; H -3.717 -1.274 -0.128; F -0.321 -1.448 1.811; H -1.532 -1.093 1.170"}}, "rates": {"method": "Transition-state theory for this one path, with no tunnelling or recrossing, for a free precursor molecule in 100 Pa of the co-reactant. It's capped where the step or its reverse would outrun the collisions of hard spheres 5 Å across. Where the two bind by over about 90 kJ/mol, most of the precursor can be held as their complex, and reacts more slowly than this. It's the forward rate alone, in the high-pressure limit, so a small molecule at a reactor's pressure can be far slower, and a surface far faster. The rates aren't checked against measurements, and an error of 10 kJ/mol changes one 8-fold at 300 °C. The methods share their entropies, whose error can be tenfold too, and isn't in the spread.", "200 °C": {"log10_of_the_rate_per_s": {"ωB97M-V": 2.9, "PBE0-D3(BJ)": 2.8, "r²SCAN-D4": 4.1, "ωB97M(2)": 2.7, "CCSD(T)": 1.8}, "spread_across_methods_in_powers_of_ten": 2.3, "in_ωB97M-V": {"set_by": "the saddle", "ΔH_kJ_per_mol": -6, "log10_of_the_prefactor_of_exp(−ΔH/RT)_per_s": 2.3}}, "300 °C": {"log10_of_the_rate_per_s": {"ωB97M-V": 2.9, "PBE0-D3(BJ)": 2.8, "r²SCAN-D4": 3.9, "ωB97M(2)": 2.7, "CCSD(T)": 2.0}, "spread_across_methods_in_powers_of_ten": 1.9, "in_ωB97M-V": {"set_by": "the saddle", "ΔH_kJ_per_mol": -6, "log10_of_the_prefactor_of_exp(−ΔH/RT)_per_s": 2.3}}, "400 °C": {"log10_of_the_rate_per_s": {"ωB97M-V": 2.9, "PBE0-D3(BJ)": 2.8, "r²SCAN-D4": 3.7, "ωB97M(2)": 2.7, "CCSD(T)": 2.1}, "spread_across_methods_in_powers_of_ten": 1.6, "in_ωB97M-V": {"set_by": "the saddle", "ΔH_kJ_per_mol": -7, "log10_of_the_prefactor_of_exp(−ΔH/RT)_per_s": 2.4}}}, "species": [{"species": "Ge(NMe2)4", "name": "tetrakis(dimethylamino)germane", "formula": "C8H24GeN4", "spin": "singlet", "starts_relaxed": {"by the learned potential": 32, "by DFT, until clearly higher": 2}, "in_PBE0-D3(BJ)": {"bonds_to_the_centre": [{"ligand": "NMe2", "count": 4, "distances_Å": {"Ge–N": 1.83}, "bond_order": 0.82, "relaxed_force_constant_N_per_m": 310, "ligand's_intrinsic_charge_e": -0.33}], "angles_degrees": {"N–Ge–N": [105, 118]}, "centre's_charge_e": {"intrinsic": 1.3, "Bader": 2.19}, "dipole_moment_D": 0.01, "highest_filled_level_eV": -5.77, "orbital_gap_eV": 5.52, "zero_point_energy_kJ_per_mol": 865.4, "entropy_at_298_K_J_per_mol_K": 573, "strongest_harmonic_infrared_bands_[cm⁻¹,km/mol]": [[590, 142], [995, 458], [1236, 250], [2965, 762], [3020, 445]], "atoms_Å": "Ge 0.000 0.000 0.000; C 0.221 2.249 1.682; N 0.792 0.969 1.336; C 2.233 0.969 1.415; H 0.631 3.072 1.077; H 0.426 2.486 2.734; H -0.860 2.239 1.543; H 2.637 0.014 1.079; H 2.558 1.129 2.451; H 2.690 1.762 0.804; C 0.547 -2.557 -1.049; N 0.839 -1.627 0.015; C 1.029 -2.286 1.285; H 0.336 -2.025 -1.978; H -0.319 -3.199 -0.825; H 1.404 -3.219 -1.225; H 1.916 -2.932 1.252; H 1.175 -1.555 2.080; H 0.175 -2.922 1.565; C -0.561 1.810 -2.085; N 0.159 0.614 -1.717; C 1.453 0.534 -2.351; H -0.794 1.801 -3.157; H -1.500 1.878 -1.536; H 0.014 2.728 -1.885; H 1.341 0.448 -3.439; H 2.001 -0.341 -1.999; H 2.076 1.421 -2.157; C -2.219 -0.222 1.719; N -1.792 0.044 0.366; C -2.703 -0.494 -0.615; H -1.476 0.132 2.434; H -2.384 -1.295 1.907; H -3.164 0.294 1.929; H -2.317 -0.341 -1.624; H -3.677 0.006 -0.545; H -2.880 -1.572 -0.483"}}, {"species": "HF", "name": "hydrogen fluoride", "formula": "HF", "smiles": "F", "spin": "singlet"}, {"species": "GeF(NMe2)3", "name": "tris(dimethylamino)fluorogermane", "formula": "C6H18FGeN3", "spin": "singlet", "starts_relaxed": {"by the learned potential": 32, "by DFT, until clearly higher": 3}, "in_PBE0-D3(BJ)": {"bonds_to_the_centre": [{"ligand": "F", "count": 1, "distances_Å": {"Ge–F": 1.745}, "bond_order": 0.61, "relaxed_force_constant_N_per_m": 389, "ligand's_intrinsic_charge_e": -0.56}, {"ligand": "NMe2", "count": 2, "distances_Å": {"Ge–N": 1.816}, "bond_order": 0.83, "relaxed_force_constant_N_per_m": 330, "ligand's_intrinsic_charge_e": -0.31}, {"ligand": "NMe2", "count": 1, "distances_Å": {"Ge–N": 1.796}, "bond_order": 0.9, "relaxed_force_constant_N_per_m": 376, "ligand's_intrinsic_charge_e": -0.29}], "angles_degrees": {"F–Ge–N": [103, 115], "N–Ge–N": [107, 108, 122]}, "centre's_charge_e": {"intrinsic": 1.48, "Bader": 2.31}, "dipole_moment_D": 2.22, "highest_filled_level_eV": -6.05, "orbital_gap_eV": 5.76, "zero_point_energy_kJ_per_mol": 655.5, "entropy_at_298_K_J_per_mol_K": 527, "strongest_harmonic_infrared_bands_[cm⁻¹,km/mol]": [[1000, 313], [1244, 168], [2971, 382], [2989, 167], [3031, 270]], "atoms_Å": "Ge 0.000 0.000 0.000; F -1.023 1.220 -0.715; C -0.579 -2.637 0.727; N -1.119 -1.421 0.165; C -2.117 -1.654 -0.852; H -1.375 -3.212 1.214; H 0.174 -2.407 1.484; H -0.115 -3.291 -0.027; H -1.739 -2.253 -1.694; H -2.967 -2.196 -0.421; H -2.488 -0.707 -1.242; C -0.247 0.276 2.796; N 0.608 0.402 1.641; C 1.694 1.336 1.815; H 0.316 -0.123 3.648; H -0.671 1.243 3.101; H -1.073 -0.403 2.584; H 2.272 1.422 0.895; H 2.367 0.997 2.612; H 1.336 2.338 2.087; C 2.495 -0.964 -0.818; N 1.430 -0.036 -1.118; C 1.226 0.165 -2.533; H 2.335 -1.960 -1.258; H 3.446 -0.583 -1.209; H 2.606 -1.085 0.261; H 2.133 0.586 -2.983; H 0.996 -0.768 -3.070; H 0.412 0.869 -2.702"}}, {"species": "HNMe2", "name": "dimethylamine", "formula": "C2H7N", "smiles": "CNC", "spin": "singlet"}], "run_times": ["search over shapes, conformers and spins, with the learned potential OrbMol-v2, 4 runs (2 to 37 atoms): 10 to 249 s each on 4 vCPUs (AMD EPYC, Intel Xeon).", "PBE0-D3(BJ) relaxations and vibrations, in the DFT code, 2 runs (29 to 37 atoms): 230 to 274 s each on 16 vCPUs (AMD EPYC).", "single points in four functionals, with PBE0's charges and bond orders, in the DFT code, 3 runs (29 to 39 atoms): 83 to 163 s each on 16 vCPUs (AMD EPYC).", "PBE0-D3(BJ) relaxations and vibrations, in the DFT code, 2 runs (2 to 10 atoms): 4 to 17 s each on 4 vCPUs (AMD EPYC).", "single points in four functionals, with PBE0's charges and bond orders, in the DFT code, 2 runs (2 to 10 atoms): 9 to 28 s each on 4 vCPUs (AMD EPYC).", "CCSD(T) in a triple-zeta basis, and MP2 in a quadruple-zeta one, in the DFT code, 3 runs (29 to 39 atoms): 44 to 105 s each on one H200.", "CCSD(T) in a triple-zeta basis, and MP2 in a quadruple-zeta one, in the DFT code (2 atoms): 3 s on 4 vCPUs (AMD EPYC).", "CCSD(T) in a triple-zeta basis, and MP2 in a quadruple-zeta one, in the DFT code (10 atoms): 11 s on 8 vCPUs (AMD EPYC).", "search for the saddle point, with the learned potential OrbMol-v2 (39 atoms): 2,505 s on 4 vCPUs (AMD EPYC).", "PBE0-D3(BJ) saddle search and vibrations, in the DFT code (39 atoms): 200 s on 16 vCPUs (AMD EPYC)."]}